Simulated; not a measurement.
{"formula": "PdN2F3", "space_group": "C2/m", "property": "a calculation that gave no result", "of": {"calculation": "magnetocrystalline anisotropy", "settings": {"functional": "r2SCAN", "self-consistent": false}}, "method": {"name": "magnetocrystalline anisotropy, for the crystal as relaxed in r²SCAN+rVV10", "program": "dft"}, "notes": ["The remaining notes are on the crystal's structure and ground state.", "Without a U, the gap in r²SCAN+rVV10 of a compound with moments on an open d shell can be several times too narrow.", "r²SCAN+rVV10 can choose the wrong magnetic order, or give one to a crystal that really has none."], "structure": {"cell": {"a": 11.88, "b": 4.107, "c": 7.841, "beta": 115.25}, "sites": [["Pd", "4i", 0.114, 0, 0.1948], ["N", "4i", 0.306, 0, 0.2814], ["N", "4i", 0.4047, 0, 0.3118], ["F", "4i", 0.08, 0, 0.9237], ["F", "4i", 0.1328, 0, 0.4442], ["F", "4i", 0.3858, 0, 0.8142]], "relaxed_in": "r²SCAN+rVV10", "starting_structure": "a calculated one from the Alexandria database"}, "ground_state": {"method": "r²SCAN+rVV10", "program": "dft", "energy_above_hull_meV_per_atom": 111, "magnetic_order": "antiferromagnetic"}, "notes_on_the_results": {"notes": ["The anisotropy is not settled, since second variation couldn't be solved, and self-consistent runs alone aren't made for an order of so low a symmetry. The finest k-mesh has 48 points, with a smearing of 0.05 eV.", "The remaining notes are on the crystal's structure and ground state.", "The crystal's relaxation began in space group P-1 with 12 atoms in the primitive cell, and ended within 0.03 Å of the higher symmetry of space group C2/m."]}, "run_times": {"this_calculation": ["r²SCAN single point with force-theorem magnetic anisotropy, stopped by an error (24 atoms, 48 k-points, spin-polarised): 63 s on 16 vCPUs (AMD EPYC).", "r²SCAN single point (24 atoms, 48 k-points, spin-polarised): 25 s on 16 vCPUs (AMD EPYC).", "pymatgen, Ewald sums of magnetic dipoles: 1 s on 4 vCPUs (AMD EPYC).", "Together these used 24 vCPU-minutes."]}}